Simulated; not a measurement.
{"material": "amorphous SiO₂/largely crystalline HfO₂ with an oxide layer of B, at 3.6×10¹⁴ cations/cm²", "family": "thinner and thicker dipole layers between amorphous silica and largely crystalline hafnia", "design": {"dopant": "B", "codopant": null, "share": 50, "cations": 4}, "added_cations_1e14_per_cm2": {"B": 3.63}, "method": "Learned potentials made this structure. NEP89 quenched the two films, and PET-MAD relaxed them, and then, with every mass set to 25 u, melted the middle of the stack at 5000 K, held it at 3200 K for 4.5 ps, cooled it to 1400 K in 9 ps and then to 100 K, and relaxed it. r²SCAN at 500 eV (PAW, Γ point, dipole correction) then relaxed it for up to 12 steps, towards 0.12 eV/Å. Atoms tagged 0 stayed where the potentials put them, and those tagged 2 moved as one body. The undoped stacks' and crystalline oxides' values were calculated beforehand in the DFT code, with the same PAW files. A threshold shift is the vacuum step of a blank, which is the same stack with a layer of HfO₂, less this stack's. The blank's layer has as many cations as this one. What HSE06 adds to the blank is taken from a blank with eight. No cell was tested for whether bonds still join the silica to the hafnia.", "check_against_measurements": "At this dose the method failed its check. With La, Al and Y, mean shifts from the blank were 0.165 V off, where predicting no shift gives 0.166, though the three came out in the measured order. From the stack with no layer, which wasn't the check's zero, they were 0.05 V off. The measured values were interpolated or scaled from other doses, and the other elements and quantities are unchecked at this one. No measured shift was compared for B.", "limits": "There is no silicon channel, gate metal or fixed charge, and the layer was put at the interface by hand. The potentials have no explicit long-range electrostatics. PET-MAD's energies favour large dipoles more than r²SCAN's do, so it probably exaggerates differences between layers. The slab's free faces can set its gap. The melt's height is fixed by an assumed volume for each oxide, which the added thickness mostly repeats.", "note": "This is one small glass. Its step scatters from glass to glass by 0.6 to 1.2 V, depending on the layer, so only the mean of many is a prediction. A state's shares are as the DFT code divides it among the atoms, and another division would give other shares.", "zero_of_the_shifts": "The blank only adds HfO₂ to HfO₂, which should shift nothing, yet its vacuum step lies 0.21 ± 0.05 V from that of the stack with no layer, for an unknown cause. So the zero of these shifts is unsure by about that much, and those from the blank were mostly more negative than the measured ones. This layer's mean shift is negative from the blank and positive from the stack with no layer, so the calculation doesn't show which way it moves a threshold.", "threshold_shift_of_all_cells_V": {"mean": -0.098, "standard_error": 0.08, "cells": 127, "mean_from_the_stack_with_no_layer": 0.111}, "r2SCAN": {"vacuum_step_hafnia_less_silica_eV": -1.128, "slab_gap_eV": 3.494, "highest_filled_state_shares": {"O": 0.95, "Si": 0.0, "Hf": 0.05, "B": 0.0}, "lowest_empty_state_shares": {"O": 0.41, "Si": 0.0, "Hf": 0.59, "B": 0.01}, "threshold_shift_V": -0.061, "largest_force_left_eV_per_angstrom": 0.099, "dopants": {"B": {"effective_coordination_number": 2.99, "oxygen_bond_angstrom": 1.37, "share_of_its_oxygens_on_Si": 0.55, "share_of_its_oxygens_on_Hf": 0.45}}, "Si_O_Si_bridges": 40, "oxygens_on_one_Si": 16, "O_O_bonds": 0}, "structure_from_the_learned_potentials": {"cell_angstrom": [10.5, 10.5, 28.0], "elements": "O O Si O O O O O O O Si O O O Si Si O O Si Si O O Si Si O O Si O Si Si O Si Si Si Si Si O Si Si O Si O Si O O O O O Si O O O O O O Si O O O O O O O Si O O Si O O O O O O Hf Hf Hf O O O Hf O O O O O Hf O O O Hf Hf Hf O O O Hf O O O O O Hf O O O O O O O Hf O O O O Hf O Hf O O Hf Hf O O O Hf O O O O O Hf O Hf Hf Hf Hf O Hf O O O Hf O Hf B B O O O O O B O B", "tags": "1010001011010010111101101000001110001111111110101111000010000010000101112211222121112211111212222121121221212212111112122111222222211112111222211111111111", "positions_angstrom": [[8.295, 8.826, 10.144], [10.096, 2.97, 6.259], [1.138, 9.624, 11.386], [10.276, 7.886, 8.382], [8.275, 9.634, 7.739], [0.673, 5.413, 7.501], [8.409, 4.889, 10.535], [6.567, 9.819, 5.594], [1.238, 6.171, 9.87], [3.688, 1.588, 11.132], [7.968, 6.648, 6.608], [6.881, 5.157, 14.154], [10.433, 0.871, 7.804], [6.603, 4.826, 8.6], [3.25, 0.247, 17.847], [10.237, 1.318, 6.249], [2.326, 7.772, 14.1], [10.106, 9.903, 11.705], [8.708, 1.805, 12.393], [1.601, 4.979, 10.875], [8.426, 7.992, 5.752], [2.293, 2.489, 13.148], [5.714, 4.719, 13.084], [3.906, 7.888, 8.158], [2.065, 5.692, 12.307], [9.047, 0.356, 5.625], [1.273, 0.52, 8.635], [5.052, 3.951, 6.779], [8.095, 9.594, 6.126], [8.754, 8.41, 8.691], [6.017, 4.606, 11.461], [2.53, 7.299, 12.571], [3.168, 2.518, 9.922], [2.573, 0.771, 6.095], [4.541, 2.48, 7.23], [5.128, 10.182, 6.259], [1.401, 8.078, 11.688], [9.01, 9.512, 12.847], [7.172, 8.222, 11.15], [8.011, 8.252, 12.543], [6.871, 5.245, 10.218], [1.376, 0.684, 15.194], [3.128, 1.231, 12.607], [2.841, 4.045, 10.393], [4.37, 5.543, 13.438], [2.347, 10.496, 7.53], [10.097, 1.908, 13.166], [4.578, 6.407, 8.009], [9.441, 3.687, 10.266], [0.308, 4.041, 11.067], [6.685, 6.816, 10.545], [8.864, 2.278, 10.843], [7.896, 7.128, 8.177], [5.435, 1.147, 6.941], [3.135, 2.264, 6.433], [9.962, 4.317, 7.222], [5.779, 9.043, 11.201], [4.354, 2.448, 8.836], [2.32, 7.533, 7.92], [6.473, 6.124, 6.251], [8.878, 5.3, 6.498], [1.109, 0.936, 5.414], [4.067, 8.432, 9.668], [0.96, 6.769, 8.395], [9.624, 3.639, 8.668], [4.681, 8.892, 7.145], [5.628, 5.337, 7.402], [1.791, 1.916, 9.302], [3.78, 10.468, 5.335], [2.154, 10.418, 12.416], [9.882, 9.231, 14.165], [1.278, 9.941, 9.816], [5.725, 5.639, 20.654], [6.98, 2.137, 22.235], [3.089, 7.442, 17.53], [3.159, 4.077, 17.391], [8.448, 5.641, 20.841], [5.726, 2.138, 20.653], [5.688, 0.388, 22.61], [2.954, 4.169, 14.008], [5.686, 7.394, 22.61], [4.612, 0.314, 18.806], [6.298, 1.88, 14.822], [4.358, 5.857, 16.995], [0.433, 3.89, 22.602], [9.564, 7.389, 21.128], [1.731, 7.496, 18.922], [1.167, 4.071, 14.906], [0.805, 8.564, 16.685], [1.179, 9.269, 14.927], [8.452, 3.134, 17.473], [6.982, 9.136, 22.235], [10.301, 2.222, 16.986], [3.2, 2.14, 20.85], [5.728, 9.134, 20.652], [9.562, 3.889, 21.127], [0.434, 0.389, 22.603], [7.034, 6.936, 17.65], [8.45, 9.138, 20.842], [8.483, 2.768, 15.37], [9.428, 5.242, 16.763], [4.312, 7.392, 21.14], [9.678, 7.342, 18.966], [8.129, 7.387, 22.658], [2.874, 3.889, 22.662], [3.759, 3.53, 15.628], [5.686, 3.892, 22.611], [1.516, 3.812, 18.622], [8.127, 3.889, 22.654], [1.725, 9.138, 22.235], [4.464, 4.052, 18.943], [0.432, 7.389, 22.603], [4.486, 7.338, 19.006], [4.389, 0.951, 13.634], [5.651, 5.669, 18.507], [2.822, 1.811, 17.536], [0.908, 1.865, 18.599], [0.476, 5.633, 20.646], [7.767, 7.819, 15.701], [1.726, 5.637, 22.234], [6.981, 5.639, 22.235], [1.895, 5.758, 17.106], [3.416, 9.44, 16.895], [3.95, 7.754, 11.943], [9.563, 0.39, 21.129], [3.198, 9.142, 20.85], [2.873, 0.39, 22.665], [3.198, 5.641, 20.848], [0.472, 2.137, 20.648], [8.129, 0.388, 22.657], [4.314, 0.39, 21.141], [9.849, 0.316, 19.006], [7.726, 5.802, 15.898], [0.315, 8.982, 18.584], [6.596, 0.063, 18.866], [4.314, 3.892, 21.138], [9.504, 3.913, 19.014], [0.306, 2.338, 14.936], [7.66, 2.803, 13.137], [0.475, 9.134, 20.648], [8.446, 2.138, 20.841], [1.727, 2.139, 22.234], [2.872, 7.389, 22.663], [0.298, 5.594, 18.377], [4.59, 8.395, 10.927], [7.302, 8.096, 16.939], [7.332, 1.654, 18.137], [7.091, 9.316, 17.515], [5.005, 3.196, 13.322], [1.882, 10.475, 18.731], [8.064, 0.335, 12.714], [7.472, 2.514, 14.478], [6.894, 4.457, 17.232], [5.241, 1.983, 13.948]]}, "structure_after_r2SCAN": {"cell_angstrom": [10.5, 10.5, 28.0], "elements": "O O Si O O O O O O O Si O O O Si Si O O Si Si O O Si Si O O Si O Si Si O Si Si Si Si Si O Si Si O Si O Si O O O O O Si O O O O O O Si O O O O O O O Si O O Si O O O O O O Hf Hf Hf O O O Hf O O O O O Hf O O O Hf Hf Hf O O O Hf O O O O O Hf O O O O O O O Hf O O O O Hf O Hf O O Hf Hf O O O Hf O O O O O Hf O Hf Hf Hf Hf O Hf O O O Hf O Hf B B O O O O O B O B", "tags": "1010001011010010111101101000001110001111111110101111000010000010000101112211222121112211111212222121121221212212111112122111222222211112111222211111111111", "positions_angstrom": [[8.249, 8.824, 10.131], [10.096, 2.97, 6.259], [1.1, 9.562, 11.375], [10.276, 7.886, 8.382], [8.275, 9.634, 7.739], [0.673, 5.413, 7.501], [8.306, 4.741, 10.597], [6.567, 9.819, 5.594], [1.222, 6.141, 9.86], [3.613, 1.519, 11.08], [7.968, 6.648, 6.608], [6.693, 5.131, 14.068], [10.433, 0.871, 7.804], [6.603, 4.826, 8.6], [2.685, 0.101, 17.687], [10.237, 1.318, 6.249], [2.242, 7.7, 14.095], [10.067, 9.802, 11.698], [8.626, 1.73, 12.312], [1.548, 4.937, 10.864], [8.426, 7.992, 5.752], [2.166, 2.504, 13.009], [5.521, 4.722, 13.013], [3.906, 7.888, 8.158], [1.949, 5.632, 12.315], [9.047, 0.356, 5.625], [1.273, 0.52, 8.635], [5.052, 3.951, 6.779], [8.095, 9.594, 6.126], [8.754, 8.41, 8.691], [5.832, 4.637, 11.401], [2.499, 7.214, 12.574], [3.144, 2.511, 9.897], [2.573, 0.771, 6.095], [4.541, 2.48, 7.23], [5.128, 10.182, 6.259], [1.423, 8.026, 11.649], [8.982, 9.427, 12.849], [7.147, 8.189, 11.14], [7.984, 8.173, 12.529], [6.815, 5.206, 10.22], [1.092, 0.623, 15.156], [2.995, 1.215, 12.542], [2.812, 4.028, 10.39], [4.183, 5.514, 13.458], [2.347, 10.496, 7.53], [9.975, 1.951, 13.132], [4.578, 6.407, 8.009], [9.397, 3.611, 10.255], [0.252, 4.006, 11.05], [6.705, 6.78, 10.524], [8.868, 2.156, 10.76], [7.896, 7.128, 8.177], [5.435, 1.147, 6.941], [3.135, 2.264, 6.433], [9.962, 4.317, 7.222], [5.745, 8.984, 11.233], [4.354, 2.448, 8.836], [2.32, 7.533, 7.92], [6.473, 6.124, 6.251], [8.878, 5.3, 6.498], [1.109, 0.936, 5.414], [4.053, 8.416, 9.673], [0.96, 6.769, 8.395], [9.624, 3.639, 8.668], [4.681, 8.892, 7.145], [5.628, 5.337, 7.402], [1.771, 1.94, 9.251], [3.78, 10.468, 5.335], [2.068, 10.379, 12.42], [9.839, 9.126, 14.16], [1.254, 9.952, 9.821], [5.094, 5.398, 20.524], [6.348, 1.896, 22.105], [2.441, 7.249, 17.42], [2.558, 3.863, 17.162], [7.817, 5.4, 20.71], [5.094, 1.896, 20.523], [5.056, 0.147, 22.48], [2.852, 4.049, 14.031], [5.055, 7.152, 22.48], [4.019, 0.134, 18.668], [6.145, 1.885, 14.708], [3.724, 5.686, 16.822], [-0.198, 3.648, 22.472], [8.933, 7.148, 20.998], [1.119, 7.262, 18.873], [1.18, 3.792, 15.216], [0.487, 8.327, 16.623], [1.128, 9.188, 14.984], [7.941, 3.037, 17.285], [6.351, 8.894, 22.105], [9.768, 1.978, 16.91], [2.569, 1.899, 20.719], [5.097, 8.893, 20.522], [8.931, 3.648, 20.997], [-0.198, 0.147, 22.472], [6.283, 6.887, 17.434], [7.818, 8.897, 20.711], [8.269, 2.812, 15.19], [8.968, 5.092, 16.69], [3.681, 7.151, 21.01], [9.067, 7.144, 18.828], [7.498, 7.146, 22.528], [2.243, 3.648, 22.532], [3.674, 3.315, 15.592], [5.055, 3.65, 22.48], [0.953, 3.605, 18.507], [7.496, 3.648, 22.524], [1.094, 8.897, 22.105], [3.83, 3.875, 18.775], [-0.199, 7.148, 22.472], [3.84, 7.107, 18.887], [4.216, 0.946, 13.607], [5.011, 5.481, 18.332], [2.256, 1.664, 17.412], [0.352, 1.665, 18.522], [-0.155, 5.392, 20.516], [7.583, 7.844, 15.852], [1.095, 5.396, 22.104], [6.35, 5.398, 22.105], [1.308, 5.597, 17.037], [2.846, 9.354, 16.646], [3.928, 7.651, 11.93], [8.932, 0.149, 20.999], [2.566, 8.9, 20.719], [2.242, 0.149, 22.534], [2.567, 5.4, 20.718], [-0.159, 1.896, 20.517], [7.498, 0.147, 22.527], [3.683, 0.149, 21.011], [9.255, 0.091, 18.888], [7.331, 5.82, 15.875], [-0.277, 8.765, 18.458], [6.021, 0.114, 18.796], [3.683, 3.65, 21.008], [8.924, 3.681, 18.896], [0.01, 2.237, 14.988], [7.486, 2.708, 12.942], [-0.156, 8.893, 20.517], [7.815, 1.897, 20.711], [1.096, 1.898, 22.104], [2.241, 7.148, 22.533], [-0.216, 5.401, 18.33], [4.56, 8.338, 10.937], [6.816, 8.073, 16.949], [6.714, 1.62, 17.902], [6.555, 9.256, 17.575], [4.831, 3.188, 13.23], [1.33, 10.271, 18.576], [8.041, 0.254, 12.702], [7.297, 2.502, 14.29], [6.429, 4.413, 17.116], [5.064, 1.98, 13.883]]}, "run_times": ["melt and quench of 2 cells with the learned potential PET-MAD, 64 runs (154 atoms): 2,157 to 5,452 s each on 4 vCPUs (AMD EPYC, Intel Xeon).", "r²SCAN relaxation, 128 runs (154 atoms): 102 to 802 s each on 16 vCPUs (AMD EPYC, Intel Xeon).", "HSE06 single point, 4 runs (154 atoms): 323 to 417 s each on 16 vCPUs (AMD EPYC)."]}